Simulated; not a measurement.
{"formula": "Li2BaMnV2O8", "space_group": "P-3", "property": "band gap", "method": {"name": "HSE06, without phonons or spin–orbit coupling", "program": "dft", "known_error": "In our tests on 44 magnetic insulators of 3d metals, HSE06 missed the measured gap, mostly an edge of absorption, by 0.7 eV on average, and was usually too wide."}, "notes": ["Whether the gap is direct is judged in the zone of the magnetic cell, which is twice as large as the crystal's primitive cell and folds its bands.", "Excitations within a partly filled d shell can absorb light far below this gap.", "The remaining notes are on the crystal's structure and ground state.", "r²SCAN+U can choose the wrong magnetic order, or give one to a crystal that really has none."], "caution": "The crystal's structure or ground state is in some doubt; see the notes after the results.", "values": {"band_gap_eV": 3.73, "gap_type": "direct", "least_direct_gap_eV": 3.73, "sizes_of_the_largest_moments_within_atomic_spheres_μB": {"Mn": 4.24}}, "structure": {"cell": {"a": 5.264, "c": 7.277}, "sites": [["Li", "2d", "1/3", "2/3", 0.261], ["Ba", "1a", 0, 0, 0], ["Mn", "1b", 0, 0, 0.5], ["V", "2d", "1/3", "2/3", 0.7528], ["O", "2d", "1/3", "2/3", 0.9855], ["O", "6g", 0.0353, 0.3397, 0.6847]], "relaxed_in": "r²SCAN+U (U = 1.7 eV on Mn and 1 eV on V)", "starting_structure": "a measured one from the Crystallography Open Database"}, "ground_state": {"method": "r²SCAN+U", "program": "dft", "energy_above_hull_meV_per_atom": 0, "band_gap_eV": 2.71, "magnetic_order": "antiferromagnetic", "kind_of_order_is_decided_in_this_method": false}, "notes_on_the_results": {"notes": ["The remaining notes are on the crystal's structure and ground state.", "The magnetic order is undecided, since the lowest states are too close to rank with confidence.", "The gap depends on the order: in r²SCAN+U and on the same k-points, another state, with a net moment of 5.0 μB per formula unit, has a gap that is 0.14 eV narrower."]}, "run_times": {"this_property": ["HSE06 single point with band energies (28 atoms, 24 k-points, bands at 5 k-points, spin-polarised): 62 s on 16 vCPUs (AMD EPYC)."]}}